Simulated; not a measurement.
{"formula": "La4GaSn3", "space_group": "Pmm2", "property": "altermagnetism and spin splitting", "method": {"name": "r²SCAN", "program": "dft", "known_error": "Its classing of a given order agreed with a second analysis for all 137 antiferromagnets in our tests, so it is as sure as the calculated order and structure."}, "notes": ["The values leave out spin–orbit coupling.", "The remaining notes are on the crystal's structure and ground state.", "r²SCAN can give a metal moments that are too large, or that the real one lacks, and can choose the wrong order."], "structure": {"cell": {"a": 4.417, "b": 4.758, "c": 11.93}, "sites": [["La", "1a", 0, 0, 0], ["La", "1b", 0, 0.5, 0.488], ["La", "1c", 0.5, 0, 0.7121], ["La", "1d", 0.5, 0.5, 0.2173], ["Ga", "1a", 0, 0, 0.2751], ["Sn", "1b", 0, 0.5, 0.7688], ["Sn", "1c", 0.5, 0, 0.4249], ["Sn", "1d", 0.5, 0.5, 0.9377]], "relaxed_in": "r²SCAN", "starting_structure": "a calculated one from the Alexandria database"}, "values": {"is_altermagnet": false, "largest_spin_moment_within_a_sphere_μB": 0.18}, "ground_state": {"method": "r²SCAN", "program": "dft", "energy_above_hull_meV_per_atom": 33, "magnetic_order": "antiferromagnetic"}, "notes_on_the_results": {"notes": ["In the calculated order, spins are parallel out to 3.91 Å, and opposed in all of the La1–La3 pairs at 4.08 Å and in none of the La1–La4 pairs at 4.15 Å. An element's sites are numbered as they come in the structure. The real crystal's pattern can be another.", "It isn't an altermagnet, since a translation takes one spin's atoms to the other's, which makes the two spins' bands the same at every k-point. None of the orders that were searched is one."]}}